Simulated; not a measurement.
{"formula": "MnC6O6N2H6S2F6", "space_group": "P-1", "property": "effective masses", "method": {"name": "r²SCAN+U+rVV10 without spin–orbit coupling or phonons, as the bare bands' conductivity masses, averaged over each edge's carriers at 300 K", "program": "The DFT code and BoltzTraP2 26.3.1"}, "notes": ["A carrier's mass is the harmonic mean over directions.", "The distance to the next band is the least at one k-point, among the states within 0.1 eV of the edge.", "A density-of-states mass is that of one band with both spins which would hold as many carriers.", "The moments are held in their order, which a real crystal may have lost at 300 K. Another order, even of nearly the same energy, can halve or double a heavy mass.", "Values are capped at 50 mₑ. A heavier mass is only rough, and the interpolation's noise can make it far too light.", "These masses can depend strongly on the U, and with the same U two codes differed by a quarter in one of our tests. Real carriers in such a crystal may hop as small polarons, which are left out.", "Coordinates of k are in the reciprocal axes of the conventional cell.", "The remaining notes are on the crystal's structure and ground state.", "In our tests on oxides of divalent Mn or Ni, the gap in r²SCAN with a U was mostly too narrow, by up to 1.8 eV.", "r²SCAN+U+rVV10 can choose the wrong magnetic order, or give one to a crystal that really has none."], "caution": "Some of these results are doubtful; see the notes after them.", "structure": {"cell": {"a": 5.145, "b": 8.052, "c": 8.823, "alpha": 77.67, "beta": 75.42, "gamma": 75.4}, "sites": [["Mn", "1a", 0, 0, 0], ["C", "2i", 0.0794, 0.2991, 0.1617], ["C", "2i", 0.2306, 0.4123, 0.1906], ["C", "2i", 0.4168, 0.7813, 0.4259], ["O", "2i", 0.2153, 0.8246, 0.1738], ["O", "2i", 0.3384, 0.3712, 0.8206], ["O", "2i", 0.3844, 0.0547, 0.8488], ["N", "2i", 0.0358, 0.7924, 0.8665], ["H", "2i", 0.1272, 0.4651, 0.2993], ["H", "2i", 0.2414, 0.5197, 0.0921], ["H", "2i", 0.4376, 0.3401, 0.2001], ["S", "2i", 0.4883, 0.7941, 0.2088], ["F", "2i", 0.2755, 0.932, 0.4694], ["F", "2i", 0.2726, 0.6584, 0.4963], ["F", "2i", 0.3458, 0.2608, 0.5255]], "relaxed_in": "r²SCAN+U+rVV10 (U = 1.7 eV on Mn)", "starting_structure": "a measured one from the Crystallography Open Database"}, "values": {"electron_mass_mₑ": 7.6, "electron_masses_by_direction_mₑ": {"at 22° from [110]": 4.0, "at 4° from [1−10]": 7.5, "at 2° from the normal to the ab plane": "over 50"}, "electron_density_of_states_mass_mₑ": 5.2, "effective_density_of_conduction_states_at_300_K_per_cm3": 3e+20, "conduction_bottom_at": "zone-boundary point k = (0.5, 0.5, 0.5)", "distance_to_the_next_conduction_band_of_its_spin_eV": 0.02, "distance_to_the_conduction_bottom_of_the_other_spin_eV": 0.5, "hole_mass_mₑ": 5.6, "hole_masses_by_direction_mₑ": {"along a": 1.9, "at 7° from the normal to the ac plane": "over 50", "at 2° from the normal to the ab plane": "over 50"}, "hole_density_of_states_mass_mₑ": 7.8, "effective_density_of_valence_states_at_300_K_per_cm3": 5.5e+20, "valence_top_at": "zone-boundary point k = (0.5, 0.5, 0.5)", "distance_to_the_next_valence_band_of_its_spin_eV": 0.06, "distance_to_the_valence_top_of_the_other_spin_eV": 1.26}, "ground_state": {"method": "r²SCAN+U+rVV10", "program": "dft", "energy_above_hull_meV_per_atom": 286, "magnetic_order": "ferromagnetic", "kind_of_order_is_decided_in_this_method": false}, "notes_on_the_results": {"notes": ["Electrons, whose edge lies at the zone-boundary point k = (0.5, 0.5, 0.5): 3.98 mₑ at 22° from [110], 7.54 at 4° from [1−10] and 120 at 2° from the normal to the ab plane, with a harmonic mean of 7.65. Their density-of-states mass, that of one band with both spins which would hold as many carriers as all their valleys do, is 5.25 mₑ. At the edge's own wavevector, the next band of its spin lies 0.28 eV higher. Among the states within 0.1 eV of the edge, that vertical distance falls to about 0.02 eV. The other spin's edge lies about 0.50 eV higher.", "Holes, whose edge lies at the zone-boundary point k = (0.5, 0.5, 0.5): 1.92 mₑ along a, 89 at 7° from the normal to the ac plane and over 670 at 2° from the normal to the ab plane, with a harmonic mean of 5.62. Their density-of-states mass, that of one band with both spins which would hold as many carriers as all their valleys do, is 7.85 mₑ. At the edge's own wavevector, the next band of its spin lies 0.20 eV lower. Among the states within 0.1 eV of the edge, that vertical distance falls to about 0.06 eV. The other spin's edge lies about 1.26 eV lower.", "The remaining notes are on the crystal's structure and ground state.", "The crystal's relaxation moved far from the starting structure.", "Its volume ends 9% smaller and its cell's c ends 10% shorter than in the measured structure from which it began. The calculation leaves out thermal and zero-point expansion.", "The magnetic order is undecided, since the lowest states are too close to rank with confidence.", "The gap depends on the order: in r²SCAN+U+rVV10 and on the same k-points, another state, with opposed spins and no net moment, has a gap that is 0.16 eV wider."], "on_the_method": {"known_error": "We have no test on magnets or on bands as narrow as its electrons' and holes', whose masses depend strongly on the functional and the U, and whose real carriers often hop as small polarons."}}, "run_times": {"this_property": ["r²SCAN+U+rVV10 single point with band energies, 6 runs (29 atoms, 120 k-points, spin-polarised): from 23 s (bands at 1 k-point) to 79 s (bands at 320 k-points) on 16 vCPUs (AMD EPYC), summing to 5.2 min.", "BoltzTraP2, band interpolation and Boltzmann transport (29 atoms, 4 bands, 621 irreducible k-points): 6 s on 4 vCPUs (Intel Xeon).", "Together these used 84 vCPU-minutes."]}}